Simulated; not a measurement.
{"formula": "Fr4HfPo4", "space_group": "I-42m", "property": "Bader charges", "method": {"name": "r²SCAN+rVV10, with Bader's analysis of the density", "program": "our DFT code", "known_error": "In our tests on over 100 crystals, our DFT code's and VASP's mean charges of an element differed by 0.01 e in the median, and by about 0.3 e at most, in perchlorates, where our DFT code's match a calculation with all the electrons."}, "notes": ["A Bader charge is not an oxidation state: in a salt it's usually smaller, and in an alloy it also counts how the atoms share the space.", "Our own script averages the atoms' charges, and gives any maximum of the density on a bond between two like atoms of a non-metal or metalloid to those atoms.", "The values leave out spin–orbit coupling.", "The remaining notes are on the crystal's structure and ground state.", "Nearly all the compounds of Fr and Po from which the hull is built are copies of like elements' compounds, so a missing competing phase is likelier than usual.", "Without spin–orbit coupling, the gap in r²SCAN+rVV10 of a compound of Pb, Bi or Po can be far wider than the real one, as it is in PbTe and Bi₂Te₃.", "With spin–orbit coupling a gap in r²SCAN+rVV10 is usually too narrow, so it needn't be nearer the real one than the gap without."], "structure": {"cell": {"a": 7.912, "c": 15.771}, "sites": [["Fr", "8i", 0.1968, 0.1968, 0.3572], ["Hf", "2a", 0, 0, 0], ["Po", "8i", 0.2029, 0.2029, 0.1044]], "relaxed_in": "r²SCAN+rVV10", "starting_structure": "a guess, made by putting other elements into another crystal's structure, with its cell estimated from like compounds, by learned potentials and a fit to DFT's volumes"}, "values": {"mean_charges_e": {"Fr": 0.75, "Hf": 1.61, "Po": -1.15}, "mean_basin_volumes_Å3": {"Fr": 49.4, "Hf": 18.4, "Po": 66.2}}, "ground_state": {"method": "r²SCAN+rVV10", "program": "our DFT code", "energy_above_hull_meV_per_atom": 0, "magnetic_order": "none"}, "notes_on_the_results": {"notes": ["The basins leave out 3% of the cell, where the density is under 0.001 electrons per bohr³."]}, "run_times": {"this_property": ["Our DFT code, r²SCAN+rVV10 single point with Bader charges (9 atoms, 75 k-points): 1.9 min on 4 vCPUs (Intel Xeon)."]}}